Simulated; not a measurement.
{"formula": "PbTe3", "space_group": "I4/mmm", "property": "Bader charges", "method": {"name": "r²SCAN+rVV10, with Bader's analysis of the density", "program": "our DFT code", "known_error": "In our tests on over 100 crystals, our DFT code's and VASP's mean charges of an element differed by 0.01 e in the median, and by about 0.3 e at most, in perchlorates, where our DFT code's match a calculation with all the electrons."}, "notes": ["Sites are numbered by element in the order of the structure's list, and are given only where an element's atoms differ by 0.05 e or more.", "A Bader charge is not an oxidation state: in a salt it's usually smaller, and in an alloy it also counts how the atoms share the space.", "Our own script averages the atoms' charges, and gives any maximum of the density on a bond between two like atoms of a non-metal or metalloid to those atoms.", "Electrons between the atoms, as in an electride, count as an atom's unless the density has a maximum there.", "The values leave out spin–orbit coupling."], "caution": "The crystal's structure or ground state is in some doubt; see the notes after the results.", "values": {"mean_charges_e": {"Pb": 0.65, "Te": -0.22}, "charges_of_unlike_sites_e": {"Te1": -0.44, "Te2": -0.1}, "mean_basin_volumes_Å3": {"Pb": 27.7, "Te": 34.7}}, "structure": {"cell": {"a": 4.538, "c": 12.789}, "sites": [["Pb", "2a", 0, 0, 0], ["Te", "2b", 0, 0, 0.5], ["Te", "4e", 0, 0, 0.2491]], "relaxed_in": "r²SCAN+rVV10", "starting_structure": "a calculated one from the Alexandria database"}, "ground_state": {"method": "r²SCAN+rVV10", "program": "our DFT code", "energy_above_hull_meV_per_atom": 101, "magnetic_order": "none"}, "notes_on_the_results": {"notes": ["The remaining notes are on the crystal's structure and ground state.", "The crystal's relaxation began in space group Immm with 4 atoms in the primitive cell, and ended within 0.03 Å of the higher symmetry of space group I4/mmm.", "Another structure of this formula, one from Alexandria in space group P4/mmm, lies 38 meV per atom below the crystal."]}, "run_times": {"this_property": ["Our DFT code, r²SCAN+rVV10 single point with Bader charges (4 atoms, 1,728 k-points): 19 s on 4 vCPUs (AMD EPYC)."]}}